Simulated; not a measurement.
{"formula": "CsCoCrF6", "space_group": "C2/m", "property": "effective masses", "method": {"name": "r²SCAN+U without spin–orbit coupling or phonons, as the bare bands' conductivity masses, averaged over each edge's carriers at 300 K", "program": "The DFT code and BoltzTraP2 26.3.1"}, "notes": ["A carrier's mass is the harmonic mean over directions.", "The distance to the next band is the least at one k-point, among the states within 0.1 eV of the edge.", "A density-of-states mass is that of one band with both spins which would hold as many carriers.", "The moments are held in their order, which a real crystal may have lost at 300 K. Another order, even of nearly the same energy, can halve or double a heavy mass.", "Values are capped at 50 mₑ. A heavier mass is only rough, and the interpolation's noise can make it far too light.", "These masses can depend strongly on the U, and with the same U two codes differed by a quarter in one of our tests. Real carriers in such a crystal may hop as small polarons, which are left out.", "The remaining notes are on the crystal's structure and ground state.", "In our tests on five chlorides and bromides, the gap in r²SCAN with a U was up to 1.5 eV too narrow. We have tested no fluoride, whose gap may be several eV too narrow.", "r²SCAN+U can choose the wrong magnetic order, or give one to a crystal that really has none.", "With a U, an order of the d orbitals can distort a crystal far more than it really does."], "caution": "Some of these results are doubtful; see the notes after them.", "values": {"electron_mass_mₑ": 2.4, "electron_masses_by_direction_mₑ": {"along c": 0.82, "normal to the bc plane": "over 50", "along b": "over 50"}, "electron_density_of_states_mass_mₑ": 4.6, "effective_density_of_conduction_states_at_300_K_per_cm3": 2.5e+20, "conduction_bottom_at": "Γ", "distance_to_the_next_conduction_band_of_its_spin_eV": 0.66, "distance_to_the_conduction_bottom_of_the_other_spin_eV": 1.24, "hole_mass_mₑ": 32, "hole_masses_by_direction_mₑ": {"along b": 22, "at 14° from a": 29, "at 14° from the normal to the ab plane": "over 50"}, "hole_density_of_states_mass_mₑ": 11, "effective_density_of_valence_states_at_300_K_per_cm3": 9.5e+20, "valence_top_at": "Γ", "distance_to_the_next_valence_band_of_its_spin_eV": 0.0, "distance_to_the_valence_top_of_the_other_spin_eV": 0.46}, "structure": {"cell": {"a": 12.723, "b": 7.327, "c": 7.307, "beta": 124.87}, "sites": [["Cs", "4i", 0.3793, 0, 0.6327], ["Co", "4e", 0.25, 0.25, 0], ["Cr", "2a", 0, 0, 0], ["Cr", "2c", 0, 0, 0.5], ["F", "4i", 0.0598, 0, 0.3095], ["F", "4i", 0.3262, 0, 0.0708], ["F", "8j", 0.1223, 0.1858, 0.0756], ["F", "8j", 0.1223, 0.1859, 0.6688]], "relaxed_in": "r²SCAN+U (U = 2.3 eV on Co and 1 eV on Cr)", "starting_structure": "a calculated one from the Materials Project"}, "ground_state": {"method": "r²SCAN+U", "program": "dft", "energy_above_hull_meV_per_atom": 0, "magnetic_order": "ferrimagnetic"}, "notes_on_the_results": {"notes": ["Electrons, whose edge lies at Γ: 0.82 mₑ along c, 83 normal to the bc plane and 110 along b, with a harmonic mean of 2.42. Their density-of-states mass, that of one band with both spins which would hold as many carriers as all their valleys do, is 4.62 mₑ. At the edge's own wavevector, the next band of its spin lies 0.74 eV higher. Among the states within 0.1 eV of the edge, that vertical distance falls to about 0.66 eV. The other spin's edge lies about 1.24 eV higher.", "Holes, whose edge lies at Γ: 22.0 mₑ along b, 28.8 at 14° from a and 68 at 14° from the normal to the ab plane, with a harmonic mean of 31.6. Their density-of-states mass, that of one band with both spins which would hold as many carriers as all their valleys do, is 11.3 mₑ. At the edge's own wavevector, the next band of its spin lies 0.09 eV lower. Among the states within 0.1 eV of the edge, that vertical distance falls to zero. The other spin's edge lies about 0.46 eV lower.", "The remaining notes are on the crystal's structure and ground state.", "The crystal's relaxation began in space group Imma with 18 atoms in the primitive cell, and didn't keep that symmetry.", "In rougher runs, whose k-points may differ, another magnetic order lies only 2.2 meV per Co or Cr atom above the one that is given, and has a gap in r²SCAN+U that is about 0.4 eV wider."], "on_the_method": {"known_error": "We have no test on magnets or on bands as narrow as its holes', whose masses depend strongly on the functional and the U, and whose real carriers often hop as small polarons."}}, "run_times": {"this_property": ["r²SCAN+U single point with band energies, 5 runs (18 atoms, 144 k-points, spin-polarised): from 26 s (bands at 58 k-points) to 65 s (bands at 320 k-points) on 16 vCPUs, summing to 3.7 min.", "BoltzTraP2, band interpolation and Boltzmann transport (18 atoms, 6 bands, 583 irreducible k-points): 8 s on 4 vCPUs (Intel Xeon).", "Together these used 59 vCPU-minutes."]}}